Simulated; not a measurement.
{"formula": "TmAsS", "space_group": "Pnma", "property": "phonon spectrum", "method": {"name": "harmonic phonons by finite displacements in r²SCAN", "program": "Our DFT code for the forces and phonopy 4.13 for the interpolation, with our own scripts for the force constants and sums", "known_error": "In our tests on crystals that r²SCAN makes metals without moments, the entropy at 298 K was typically 2% from the measured one and at worst 13% too low (13 crystals), the highest optical frequency at Γ, without any longitudinal shift, typically 4% and at worst 14% (14), and the zone's boundary wasn't tested."}, "notes": ["The force constants are from frozen waves at 10 distinct wavevectors, on a superlattice that is at least 10 Å across. The softest waves were calculated again with more k-points.", "The electrons are smeared by 0.15 eV, which weakens any anomaly that comes from the Fermi surface.", "The sums over the modes are given whether or not the crystal survives to each temperature, and leave out anharmonicity, thermal expansion and the electrons' part.", "The sums also lack the part of the 4f electrons that are held in the core.", "The k-points can move a metal's low modes far: in our tests a denser mesh raised one by half in one metal, and made a large imaginary one real in another.", "An instability that the Fermi surface causes between the calculated wavevectors could be missed, as could a weak one to a uniform strain.", "The Debye temperature is that of a Debye spectrum with the same mean frequency, and can lie far from the usual one, which rests on the sound waves.", "The dispersion's lines are in the reciprocal axes of the conventional cell, and run from Γ up to the wave that doubles the primitive cell. A point with * is interpolated, which is least sure for the lowest branches, and can make a real mode imaginary.", "Wavevectors q are in the reciprocal axes of the conventional cell.", "Our tests of these vibrations against measurement had no crystal with a partly filled 4f shell in the core.", "The remaining notes are on the crystal's structure and ground state.", "Tm is calculated as trivalent, with its 4f electrons held in the core, so their moment and levels are left out. Its PAW file is pslibrary's, regenerated with an added f projector that was set by agreement with VASP.", "Tm's empty 4f level may really lie below the conduction band, and narrow the gap."], "caution": "Some of these results are doubtful; see the notes after them.", "structure": {"cell": {"a": 16.728, "b": 3.768, "c": 3.791}, "sites": [["Tm", "4c", 0.1457, 0.25, 0.2365], ["As", "4c", 0.001, 0.25, 0.7227], ["S", "4c", 0.3127, 0.25, 0.2388]], "relaxed_in": "r²SCAN", "starting_structure": "a calculated one from the Materials Project"}, "values": {"has_imaginary_modes": false, "highest_frequency_cm-1": 310, "optical_frequencies_at_gamma_cm-1": [42, 45, 49, 49, 66, 73, 83, 85, 86, 88, 88, 89, 92, 96, 129, 129, 132, 152, 176, 185, 188, 218, 219, 219, 220, 245, 268, 269, 269, 270, 270, 273, 275], "frequencies_at_zone_boundary_cm-1": {"q = (1/2, 0, 0)": [24, 24, 24, 24, 47, 47, 61, 61, 64, 64, 86, 86, 90, 90, 101, 101, 114, 114, 130, 130, 173, 173, 186, 186, 218, 218, 219, 219, 268, 268, 269, 269, 269, 269, 273, 273], "q = (1/2, 0, 1/2)": [85, 85, 91, 91, 91, 91, 91, 91, 132, 132, 135, 135, 148, 148, 149, 149, 164, 164, 169, 169, 212, 212, 234, 234, 234, 234, 241, 241, 250, 250, 251, 251, 307, 307, 308, 308], "q = (0, 0, 1/2)": [85, 85, 90, 90, 91, 91, 91, 91, 132, 132, 135, 135, 146, 146, 151, 151, 164, 164, 169, 169, 212, 212, 234, 234, 234, 234, 241, 241, 250, 250, 251, 251, 307, 307, 308, 308], "q = (0, 1/2, 0)": [86, 86, 88, 88, 91, 91, 91, 91, 145, 145, 146, 146, 151, 151, 152, 152, 165, 165, 166, 166, 215, 215, 215, 215, 234, 234, 235, 235, 251, 251, 251, 251, 308, 308, 308, 308], "q = (1/2, 1/2, 0)": [87, 87, 87, 87, 91, 91, 91, 91, 146, 146, 146, 146, 151, 151, 151, 151, 166, 166, 166, 166, 215, 215, 215, 215, 235, 235, 235, 235, 251, 251, 251, 251, 308, 308, 308, 308], "q = (0, 1/2, 1/2)": [88, 88, 89, 89, 102, 102, 105, 105, 111, 111, 111, 111, 114, 114, 114, 114, 136, 136, 139, 139, 193, 193, 194, 194, 241, 241, 241, 241, 254, 254, 255, 255, 297, 297, 297, 297], "q = (1/2, 1/2, 1/2)": [88, 88, 88, 88, 104, 104, 104, 104, 111, 111, 111, 111, 114, 114, 114, 114, 137, 137, 137, 137, 194, 194, 194, 194, 241, 241, 241, 241, 255, 255, 255, 255, 297, 297, 297, 297]}, "dispersion_cm-1": {"(ζ, 0, 0)": {"ζ = 0": [0, 0, 0, 42, 45, 49, 49, 66, 73, 83, 85, 87, 88, 88, 89, 92, 96, 129, 129, 131, 152, 176, 185, 188, 218, 219, 219, 220, 245, 268, 269, 269, 270, 270, 273, 275], "ζ = 1/4*": [12, 12, 25, 35, 36, 54, 56, 66, 67, 70, 83, 88, 88, 91, 95, 99, 102, 124, 129, 131, 162, 176, 185, 188, 218, 219, 219, 220, 254, 268, 269, 269, 270, 270, 273, 276], "ζ = 1/2": [24, 24, 24, 24, 47, 47, 61, 61, 64, 64, 86, 86, 90, 90, 101, 101, 114, 114, 130, 130, 173, 173, 186, 186, 218, 218, 219, 219, 268, 268, 269, 269, 269, 269, 273, 273]}, "(0, ζ, 0)": {"ζ = 0": [0, 0, 0, 42, 45, 49, 49, 66, 73, 83, 85, 87, 88, 88, 89, 92, 96, 129, 129, 131, 152, 176, 185, 188, 218, 219, 219, 220, 245, 268, 269, 269, 270, 270, 273, 275], "ζ = 1/4*": [56, 63, 70, 71, 74, 76, 84, 96, 114, 115, 116, 117, 118, 118, 129, 130, 148, 150, 155, 161, 182, 182, 196, 196, 233, 235, 236, 240, 242, 243, 266, 266, 284, 284, 293, 298], "ζ = 1/2": [86, 86, 88, 88, 91, 91, 91, 91, 145, 145, 146, 146, 151, 151, 152, 152, 165, 165, 166, 166, 215, 215, 215, 215, 234, 234, 235, 235, 251, 251, 251, 251, 308, 308, 308, 308]}, "(0, 0, ζ)": {"ζ = 0": [0, 0, 0, 42, 45, 49, 49, 66, 73, 83, 85, 87, 88, 88, 89, 92, 96, 129, 129, 131, 152, 176, 185, 188, 218, 219, 219, 220, 245, 268, 269, 269, 270, 270, 273, 275], "ζ = 1/4*": [51, 67, 72, 75, 77, 81, 82, 98, 112, 112, 113, 117, 119, 119, 127, 134, 137, 144, 160, 162, 163, 165, 213, 216, 228, 230, 234, 238, 238, 247, 264, 265, 278, 281, 294, 298], "ζ = 1/2": [85, 85, 90, 90, 91, 91, 91, 91, 132, 132, 135, 135, 146, 146, 151, 151, 164, 164, 169, 169, 212, 212, 234, 234, 234, 234, 241, 241, 250, 250, 251, 251, 307, 307, 308, 308]}}, "density_of_states": {"bin_width_cm-1": 20, "percent_of_modes": [0, 0, 2, 5, 15, 9, 13, 10, 3, 3, 5, 12, 7, 5, 6, 4]}, "mean_frequency_cm-1": 172, "mean_frequency_by_element_cm-1": {"Tm": 106, "As": 155, "S": 256}, "debye_temperature_of_the_mean_frequency_K": 330, "widest_gap_cm-1": 0, "zero_point_energy_meV_per_atom": 32.0, "vibrational_free_energy_meV_per_atom": {"50 K": 32, "100 K": 28, "200 K": 10, "298 K": -20, "600 K": -152, "1000 K": -387}, "vibrational_entropy_J_per_K_mol_atoms": {"50 K": 3.1, "100 K": 10.9, "200 K": 24.0, "298 K": 33.0, "600 K": 49.8, "1000 K": 62.4}, "isochoric_heat_capacity_J_per_K_mol_atoms": {"50 K": 7.0, "100 K": 15.4, "200 K": 21.6, "298 K": 23.3, "600 K": 24.5, "1000 K": 24.8}, "isochoric_specific_heat_at_298_K_J_per_g_K": 0.254, "mean_on_site_force_constant_N_per_m": {"Tm": 126, "As": 114, "S": 127}, "rms_displacement_along_one_axis_at_298_K_Å": {"Tm": 0.073, "As": 0.077, "S": 0.073}, "rms_displacement_along_one_axis_at_0_K_Å": {"Tm": 0.032, "As": 0.04, "S": 0.047}, "rms_displacement_by_axis_at_298_K_Å": {"Tm": {"a": 0.077, "b": 0.071, "c": 0.072}, "As": {"a": 0.08, "b": 0.075, "c": 0.074}, "S": {"a": 0.075, "b": 0.072, "c": 0.073}}}, "ground_state": {"method": "r²SCAN", "program": "our DFT code", "energy_above_hull_meV_per_atom": 0, "magnetic_order_without_4f_moments": "none"}, "notes_on_the_results": {"notes": ["The zone's boundary is listed only where a wave doubles the cell. The softest mode there has 64% of its kinetic energy on Tm, 25% on As and 11% on S, and moves the atoms mostly along b.", "The spectrum has no gap wider than 6 cm⁻¹.", "It's calculated as a metal, without LO–TO splitting, so if the real crystal has a gap, the top of each band of modes may be too low.", "The remaining notes are on the crystal's structure and ground state.", "The ground state's bands, in r²SCAN, touch or overlap only slightly, and that functional can close a real gap."]}, "run_times": {"this_property": ["Our DFT code, r²SCAN single point, 76 runs: from 10 s (12 atoms, 512 k-points) to 4.8 min (48 atoms, 128 k-points) on 16 vCPUs, summing to 1.8 h.", "phonopy, phonon spectrum and thermal properties from given force constants (12 atoms): 1 s on 4 vCPUs (Intel Xeon).", "phonopy, phonon density of states from given force constants (12 atoms): 1 s on 4 vCPUs (Intel Xeon).", "phonopy, phonon dispersion from given force constants (12 atoms): 1 s on 4 vCPUs (Intel Xeon).", "Together these used 29 vCPU-hours."]}}